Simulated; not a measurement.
{"formula": "NdB4", "space_group": "P4/mbm", "property": "relaxed structure and ground state", "method": {"name": "RPBE", "program": "our DFT code", "in_general": "The crystal is relaxed with density functional theory in our DFT code, a plane-wave PAW code, using RPBE, a GGA functional, with spin. DFT starts from a learned potential's guess (PET-MAD or PET-OMat) where that lies near the starting structure, and from the starting structure too where the guess goes far. A few collinear magnetic orders are tried wherever a moment survives, and the relaxation keeps the starting symmetry unless such an order lowers it. All this is at 0 K, for perfectly ordered crystals, without zero-point energy, spin–orbit coupling, a Hubbard U or long-range dispersion forces.", "caveats": ["Holding 4f in the core can leave false steps in formation energy against La and Lu, which keep it in the valence. We haven't measured them in RPBE. A frozen 4f shell overstates the lanthanides' contraction. In our r²SCAN tests against measured cells, insulators' volumes were typically 2% too large with Pr or Nd and 1 to 2% too small with Dy to Tm, against 0.5% too large with Y, La or Lu.", "Our PAW files hold the 4f electrons of Nd in the core, as those of a trivalent ion, so its 4f moments and levels are left out unless a method treats that shell by name."]}, "notes": ["Nd is calculated as trivalent, with its 4f electrons held in the core, so their moment and levels are left out. Its PAW file is pslibrary's, regenerated by Quantum ESPRESSO 7.5's atomic code with an added f projector that was set by agreement with VASP.", "Holding 4f in the core can leave false steps in formation energy against La and Lu, which keep it in the valence. We haven't measured them in RPBE. A frozen 4f shell overstates the lanthanides' contraction. In our r²SCAN tests against measured cells, insulators' volumes were typically 2% too large with Pr or Nd and 1 to 2% too small with Dy to Tm, against 0.5% too large with Y, La or Lu."], "structure": {"cell": {"a": 7.281, "c": 4.147}, "sites": [["Nd", "4g", 0.1826, 0.6826, 0], ["B", "4e", 0, 0, 0.2048], ["B", "4h", 0.412, 0.912, 0.5], ["B", "8j", 0.0388, 0.1743, 0.5]], "relaxed_in": "RPBE", "starting_structure": "a measured one from the Crystallography Open Database", "before_relaxation": {"space_group": "P4/mbm", "cell": {"a": 7.178, "c": 4.1}, "sites": [["Nd", "4g", 0.1831, 0.6831, 0], ["B", "4e", 0, 0, 0.2053], ["B", "4h", 0.4114, 0.9114, 0.5], ["B", "8j", 0.0392, 0.1749, 0.5]]}}, "values": {"volume_Å3_per_atom": 10.99, "density_g_per_cm3": 5.66, "formation_energy_eV_per_atom": -0.546, "band_gap_eV": 0.0, "magnetic_order_without_4f_moments": "none"}, "measured": ["Measured at an unlisted temperature: a = 7.178 Å and c = 4.100 Å (Journal of Alloys and Compounds 316, 4, 2001; COD 1511491). The relaxed volume is 4.1% larger. In the measured cell, the relaxed fractional coordinates put every atom within 0.01 Å of its measured place."], "notes_on_the_results": {"notes": ["Relaxed NdB₄: space group P4/mbm, 20 atoms in the primitive cell, 10.99 Å³ per atom, 5.66 g/cm³", "Neighbours: Nd has 18 B at 2.80 to 3.14 Å and 5 Nd (1 at 3.76 and 4 at 3.77 Å). B1 has 5 B (1 at 1.70 and 4 at 1.79 Å) and 4 Nd at 2.80 Å. B2 has 3 B (2 at 1.77 and 1 at 1.81 Å) and 6 Nd (4 at 2.94 and 2 at 3.14 Å). B3 has 5 B (1 at 1.77, 2 at 1.79 and 2 at 1.84 Å) and 4 Nd (2 at 2.83 and 2 at 2.90 Å).", "Formation energy: −0.546 eV per atom, from double hcp Nd (space group P6_3/mmc) and α-rhombohedral B (space group R-3m).", "Magnetism: no moments survive from a start with parallel spins. Nd's 4f moment is left out, since its 4f electrons are held in the core.", "Band gap (RPBE): none, so it is a metal. Its electrons could fill whole bands, but these overlap the next by at least 0.75 eV. The density of states at the Fermi level, averaged over about 0.1 eV, is 0.10 per eV per atom."]}, "run_times": {"this_calculation": ["The learned potential PET-OMat, first guess at the structure, which DFT may not use (20 atoms): 8 s on 4 vCPUs (AMD EPYC).", "Our DFT code, RPBE single point, 4 runs (20 atoms): from 3 s (160 k-points, light settings) to 8 s (384 k-points) on 4 vCPUs (AMD EPYC), summing to 24 s.", "Our DFT code, RPBE relaxation (20 atoms, 180 k-points, 7 steps): 9 s on 16 vCPUs (AMD EPYC).", "Our DFT code, RPBE single point with band energies (20 atoms, 192 k-points, bands at 128 k-points): 5 s on 16 vCPUs (AMD EPYC).", "Together these used 5.9 vCPU-minutes."]}}